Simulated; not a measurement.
{"formula": "Tl2CoF4", "space_group": "C2/m", "property": "orbital make-up of the electronic states", "method": {"name": "r²SCAN+U (U = 2.3 eV on Co), with Löwdin's projections of the states", "program": "our DFT code", "known_error": "In our tests on eleven compounds of Cr to Ni, VASP's U, which acts on other orbitals than our DFT code's, gave the d states 1 to 9 points more of the valence edge, in one made the lowest empty state another band's, and moved the d states' centre up by up to 0.4 eV and the anion's p down by up to 0.6 in the five where those were compared, while another choice of orbitals often changes a share by 10 to 60% of itself."}, "notes": ["Our DFT code projects the states on free atoms' orbitals, made orthogonal by Löwdin's method, and our own script averages over energy, so counts and shares are approximate.", "A shell's centre is the mean energy of the middle 80% of its filled states, over all its element's atoms, and its marks are the means around their 10% and 90% points. Its count includes its share of the bonds, so a formally empty shell has one too.", "What a shell has below the lowest energy that is counted, as in the 2s bands of N, O and F, is left out, so its count can be short.", "Energies are from the valence-band top, and states are counted down to −12 eV, or −17 for Tl 6s. A shell may have gaps between its marks, so its centre is a mean and needn't be a level. Weight in a distant band can pull a mark far out, and the centre too.", "The U lowers the filled states of the shell that it acts on and raises the empty ones, so these figures depend on its size.", "The shares of the highest filled and the lowest empty state are means over any states that are degenerate with them. Those within 0.3 eV can differ, since a flatter band nearby can outweigh that state.", "The rest of the states lies in shells that aren't named, such as most elements' outer s, or in no orbital, as between the atoms. Most metals' empty p shells aren't projected on, so their neighbours' counts and shares take in part of that weight.", "These states are calculated without spin–orbit coupling, which would split Tl 6p.", "The remaining notes are on the crystal's structure and ground state.", "In our tests on five chlorides and bromides, the gap in r²SCAN with a U was up to 1.5 eV too narrow. We have tested no fluoride, whose gap may be several eV too narrow.", "With spin–orbit coupling a gap in r²SCAN+U is usually too narrow, so it needn't be nearer the real one than the gap without.", "r²SCAN+U can choose the wrong magnetic order, or give one to a crystal that really has none.", "With a U, an order of the d orbitals can distort a crystal far more than it really does."], "caution": "The crystal's structure or ground state is in some doubt; see the notes after the results.", "structure": {"cell": {"a": 5.831, "b": 5.805, "c": 7.331, "beta": 108.98}, "sites": [["Tl", "4i", 0.3555, 0, 0.7005], ["Co", "2a", 0, 0, 0], ["F", "4e", 0.25, 0.25, 0], ["F", "4i", 0.1051, 0, 0.2907]], "relaxed_in": "r²SCAN+U (U = 2.3 eV on Co)", "starting_structure": "a calculated one from the Materials Project"}, "values": {"filled_shells": {"Tl 6s": {"electrons_per_atom": 1.8, "centre_eV": -2.99, "lower_mark_eV": -5.5, "upper_mark_eV": -1.0}, "Tl 6p": {"electrons_per_atom": 0.5, "centre_eV": -3.86, "lower_mark_eV": -5.4, "upper_mark_eV": -1.7}, "Co 3d": {"electrons_per_atom": 7.1, "centre_eV": -2.17, "lower_mark_eV": -5.4, "upper_mark_eV": -0.1}, "F 2p": {"electrons_per_atom": 5.7, "centre_eV": -3.62, "lower_mark_eV": -5.5, "upper_mark_eV": -1.7}}, "shares_within_0.3_eV_of_the_valence_band_top_percent": {"Co 3d": 82, "F 2p": 16, "Tl 6s": 1, "Tl 6p": 1}, "shares_within_0.3_eV_of_the_conduction_band_bottom_percent": {"Tl 6p": 79, "F 2p": 4, "Co 3d": 4, "Tl 6s": 2, "the rest": 11}, "shares_of_the_highest_filled_state_percent": {"Co 3d": 72, "F 2p": 23, "Tl 6s": 4}, "shares_of_the_lowest_empty_state_percent": {"Tl 6p": 80, "Co 3d": 4, "F 2p": 3, "Tl 6s": 1, "the rest": 12}}, "ground_state": {"method": "r²SCAN+U", "program": "our DFT code", "energy_above_hull_meV_per_atom": 0, "magnetic_order": "antiferromagnetic"}, "notes_on_the_results": {"notes": ["The remaining notes are on the crystal's structure and ground state.", "The crystal's relaxation began in space group I4/mmm with 7 atoms in the primitive cell, and didn't keep that symmetry.", "The electrons with a U may settle in several states, and this is the lowest that a search found in this cell."]}, "run_times": {"this_property": ["Our DFT code, r²SCAN+U single point with density of states (14 atoms, 100 k-points, 800-point k-mesh for the density of states, spin-polarised): 2.6 min on 16 vCPUs (Intel Xeon)."]}}